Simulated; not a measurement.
{"formula": "Sc2Fe17C2", "space_group": "C2/m", "property": "magnetic ground state among collinear orders", "method": {"name": "r²SCAN", "program": "dft", "known_error": "On metals of V to Ni other than oxides and halides in our tests, it told rightly whether a magnet has a net moment or is an antiferromagnet in 82 of 96, made strong magnets' net moments 14% too large on average, and gave moments to 13 of 22 that have no magnetic order. Its competing phases and elements may have used any of our builds. Put on one zero, their energies agreed within 0.13 meV per atom in nine of ten, but about one magnetic run in fifty ended in another state."}, "notes": ["The moments are spins alone, and a site's is that within a sphere whose radius is about 0.4 of its atom's shortest bond.", "A label such as Fe1 counts that element's sites, in the structure's order.", "The polarisation is averaged over about 0.1 eV.", "Moments that are too large can reverse the polarisation's sign, as they do in iron.", "r²SCAN puts the magnetic metals Cr, Fe and Co too low in energy beside many of their compounds, so one that has been made can seem unstable, most of all where that element is among its competing phases.", "In our tests r²SCAN made most magnetic metals' net moments too large, a few by over half. A weak moment can be several times too large, and even a large one may not be real."], "caution": "Some of these results are doubtful; see the notes after them.", "values": {"magnetic_order": "ferromagnetic", "kind_of_order_is_decided_in_this_method": true, "net_moment_μB_per_formula_unit": 42.03, "magnetisation_T": 1.88, "site_moments_μB": {"Sc": -0.26, "Fe1": 2.82, "Fe2": 2.71, "Fe3": 2.86, "Fe4": 2.95, "Fe5": 2.9, "Fe6": 2.43, "Fe7": 2.28, "C": -0.12}, "spin_polarisation_at_fermi_level_percent": 21, "list_of_orders": [{"order": "parallel spins", "energy_meV_per_magnetic_atom": 0}, {"order": "spins opposed in none of the Fe2–Fe7 pairs at 2.41 Å, half of the Fe1–Fe7 pairs at 2.44 Å, none of the Fe2–Fe5 pairs at 2.45 Å, none of the Fe2–Fe3 pairs at 2.45 Å and none of the Fe2–Fe4 pairs at 2.59 Å", "energy_meV_per_magnetic_atom": 66}, {"order": "spins opposed in none of the Fe2–Fe7 pairs at 2.41 Å, all of the Fe1–Fe7 pairs at 2.44 Å, none of the Fe2–Fe5 pairs at 2.45 Å, none of the Fe2–Fe3 pairs at 2.45 Å and none of the Fe2–Fe4 pairs at 2.59 Å", "energy_meV_per_magnetic_atom": 89}, {"order": "spins opposed in all of the Fe2–Fe7 pairs at 2.41 Å, none of the Fe1–Fe7 pairs at 2.44 Å, none of the Fe2–Fe5 pairs at 2.45 Å, none of the Fe2–Fe3 pairs at 2.45 Å and all of the Fe2–Fe4 pairs at 2.59 Å", "energy_meV_per_magnetic_atom": 229}]}, "structure": {"cell": {"a": 9.651, "b": 8.445, "c": 6.478, "beta": 98.93}, "sites": [["Sc", "4i", 0.3344, 0, 0.1603], ["Fe", "2a", 0, 0, 0], ["Fe", "4f", 0.25, 0.25, 0.5], ["Fe", "4h", 0, 0.3004, 0.5], ["Fe", "4i", 0.0975, 0, 0.4033], ["Fe", "4i", 0.3471, 0, 0.6486], ["Fe", "8j", 0.0967, 0.249, 0.1558], ["Fe", "8j", 0.1401, 0.1444, 0.7799], ["C", "4e", 0.25, 0.25, 0]], "relaxed_in": "r²SCAN", "starting_structure": "a guess, made by putting other elements into a known structure and scaling its cell"}, "ground_state": {"method": "r²SCAN", "program": "dft", "energy_above_hull_meV_per_atom": 90}, "notes_on_the_results": {"notes": ["By their coarse meshes of k-points, the list's energies can be several meV off.", "The opposed moments on Sc are too small to count in the order's name, and over 0.5 μB they would make it ferrimagnetic.", "This is the lowest state found from 45 collinear starts. The list's distances and energies, per Fe, are from rougher runs with fewer k-points, on the structure relaxed from parallel spins. With the two compared states relaxed and with the full k-points, the best other state lies 61 meV per Fe higher. The list leaves out further states, from +117 up."]}}